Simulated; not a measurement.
{"formula": "Mo3Al", "space_group": "Pm-3n", "property": "the formation energy and the cohesive energy", "method": {"name": "the RPA on formation and cohesion, starting from the crystal as relaxed in r²SCAN", "program": "VASP 6.6.1", "as_run": ["VASP calculated the energy by the RPA, with exact exchange, on r²SCAN's orbitals, for the structure that r²SCAN relaxed, and moved no atom."], "by_quantity": ["formation energy, cohesive energy: RPA"], "in_general": "Exact exchange plus correlation in the random-phase approximation (RPA), on r²SCAN's orbitals, for the relaxed crystal, its elements and most free atoms, without vibrations. It takes metals and magnets. In our tests it missed 41 measured formation enthalpies by 0.05 eV per atom on average, and r²SCAN by 0.07. Twelve light insulators' cohesive energies were 0.1 to 0.4 eV per atom below the measurements in Goldzak et al. (2022). VASP gives the exchange and correlation energies. In a second check, our DFT code repeats them for the crystal and most elements, but no free atom. Our own scripts combine and extrapolate runs with several cutoffs, k-meshes, boxes and frozen cores.", "caveats": ["The error is judged from the changes with the k-mesh and from tests against a second program. The cohesive energy's error also has an allowance for the free atoms, which is largest, and partly a guess, for an open d shell. Both errors leave out the RPA's own error.", "The RPA's orbitals, r²SCAN's and not PBEsol's, were chosen here partly because they matched measured energies and volumes slightly better, in tests that may have included this crystal."]}, "notes": ["VASP calculated the energy by the RPA, with exact exchange, on r²SCAN's orbitals, for the structure that r²SCAN relaxed, and moved no atom.", "The exact exchange has a correction for the frozen outer core of Al, from separate runs with and without those shells in the valence.", "The error is judged from the changes with the k-mesh and from tests against a second program. The cohesive energy's error also has an allowance for the free atoms, which is largest, and partly a guess, for an open d shell. Both errors leave out the RPA's own error. Between two forms of one formula the elements cancel, which usually leaves an error of 0.01 to 0.025 eV per atom. The calculations went as far as 64 k-points for Mo₃Al, with reduced cutoffs on the finest mesh."], "structure": {"cell": {"a": 4.946}, "sites": [["Mo", "6c", 0.25, 0, 0.5], ["Al", "2a", 0, 0, 0]], "relaxed_in": "r²SCAN", "starting_structure": "a calculated one from the Materials Project"}, "values": {"formation_energy_by_the_RPA_in_eV_per_atom": -0.24, "cohesive_energy_by_the_RPA_in_eV_per_atom": 5.8}, "notes_on_the_results": {"notes": ["Formation energy by the RPA: −0.24 ± 0.03 eV per atom, from bcc Mo (space group Im-3m) and fcc Al (space group Fm-3m), whose energies were found beforehand. Solid Mo and Al are as r²SCAN+rVV10 relaxed them.", "r²SCAN itself gives a formation energy of −0.257 eV per atom.", "Cohesive energy by the RPA: 5.80 ± 0.09 eV per atom, from free atoms, without zero-point motion. For comparison, it gives 6.34 for bcc Mo and 3.22 for fcc Al, in eV per atom.", "r²SCAN itself gives a cohesive energy of 5.38 eV per atom."], "on_the_method": {"uncertainty_of_the_calculation": {"formation energy": "0.03 eV per atom", "cohesive energy": "0.09 eV per atom"}}}, "run_times": {"this_calculation": ["Choice of k-meshes: 1 s on 4 vCPUs (AMD EPYC).", "VASP, r²SCAN ground state (8 atoms, 12×12×12 k-mesh): 1.8 min on 16 vCPUs (Intel Xeon).", "VASP, RPA@r²SCAN total energy with its ground state (8 atoms, 2×2×2 k-mesh, 460 eV cutoff, all bands, 307 eV response cutoff): 12 min on 32 vCPUs (AMD EPYC).", "VASP, EXX@r²SCAN energy with its ground state, 2 runs (8 atoms, 2×2×2 k-mesh): 23 to 34 s each on 16 vCPUs (AMD EPYC).", "VASP, RPA@r²SCAN total energy at reduced cutoffs with its ground state, 2 runs (8 atoms, 380 eV cutoff, bands to 220 eV, 150 eV response cutoff): 1.7 min (2×2×2 k-mesh) and 4.9 min (3×3×3 k-mesh) on 16 vCPUs (AMD EPYC).", "VASP, RPA@r²SCAN total energy at reduced cutoffs with its ground state (8 atoms, 4×4×4 k-mesh, 380 eV cutoff, bands to 220 eV, 150 eV response cutoff): 16 min on 32 vCPUs (Intel Xeon).", "Together these used 18 vCPU-hours."]}}